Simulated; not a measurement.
{"formula": "Ag3Te2", "space_group": "P-42_1m", "property": "relaxed structure and formation energy", "method": {"name": "r²SCAN+rVV10", "program": "dft", "known_error": "On compounds with a large volume per atom in our tests, it missed measured formation enthalpies by 0.06 eV per atom and volumes by 1.7% on average. Its competing phases and elements may have used any of our builds. Put on one zero, their energies agreed within 0.13 meV per atom in nine of ten, but about one magnetic run in fifty ended in another state."}, "notes": ["A learned potential took the relaxation's first steps, and DFT finished it. No distortion of lower symmetry was looked for, except any that an order of spins or orbitals brings, so the crystal may be unstable against one.", "The values with spin–orbit coupling rest on a further run, with no atom moved. All the others leave it out.", "The hull is built from a list of measured and predicted phases of these elements, in the same method. Most of those were relaxed by a learned potential and then loosely by DFT, which in a few left the potential's cell as it was.", "In our tests the cohesive energies of 22 transition metals missed by 0.4 eV per atom on average, and a compound carries its elements' errors in proportion.", "The states at the Fermi level are averaged over about 0.1 eV.", "A label such as Ag1 counts that element's sites, in the structure's order.", "The formation energy is relative to fcc Ag and trigonal Te."], "structure": {"cell": {"a": 6.953, "c": 5.267}, "sites": [["Ag", "2a", 0, 0, 0], ["Ag", "4e", 0.1479, 0.6479, 0.2252], ["Te", "4e", 0.2535, 0.7535, 0.721]], "relaxed_in": "r²SCAN+rVV10", "before_relaxation": {"source": "a calculated one, made by putting other elements into a structure from the Materials Project or the Crystallography Open Database and relaxing it with the learned potential PET-OMat", "space_group": "P-42_1m", "cell": {"a": 7.282, "c": 5.098}, "sites": [["Ag", "2a", 0, 0, 0], ["Ag", "4e", 0.1462, 0.6462, 0.2248], ["Te", "4e", 0.2663, 0.7663, 0.7228]]}}, "values": {"formation_energy_eV_per_atom": -0.036, "energy_above_hull_meV_per_atom": 37, "cohesive_energy_eV_per_atom": 2.94, "band_gap_eV": 0.0, "states_at_fermi_level_per_eV_per_atom": 0.74, "unenhanced_sommerfeld_coefficient_mJ_per_K2_per_mol_of_atoms": 1.75, "density_g_per_cm3": 7.55, "volume_Å3_per_atom": 25.46, "magnetic_order": "none", "formation_energy_with_spin_orbit_eV_per_atom": -0.038, "band_gap_with_spin_orbit_eV": 0.0, "states_at_fermi_level_with_spin_orbit_per_eV_per_atom": 0.65, "dimensions_of_bonding": 3, "is_polar": false, "nearest_neighbours_Å": {"Ag–Te": 2.81}, "neighbours": {"Ag1": "4 Te at 2.86 Å and 4 Ag at 2.91 Å [AgTe₄ tetrahedron, angles 105 to 118°]", "Ag2": "4 Te (1 at 2.81, 2 at 2.84 and 1 at 2.85 Å) and 3 Ag at 2.91 Å [AgTe₄, with angles of 96, 106, 117 and 137°]", "Te": "6 Ag at 2.81 to 2.86 Å"}, "lowest_mixture_of_other_formulas": [{"formula": "Ag2Te", "space_group": "P2_1/c", "share_of_atoms": 0.9, "formation_energy_eV_per_atom": -0.081, "structure_is_from": "the Materials Project"}, {"formula": "Te", "share_of_atoms": 0.1}], "energy_above_that_mixture_meV_per_atom": 37}, "notes_on_the_results": {"notes": ["Through its 4 Te, Ag1 shares edges with 4 Ag, and corners with 12 Ag (Ag–Te–Ag 113 to 118°). Through its 4 Te, Ag2 shares edges with 3 Ag, and corners with 14 Ag (Ag–Te–Ag 103 to 137°).", "Another structure of this formula, one built by analogy with a form of Cu₃Te₂, in space group P4mm, lies 3 meV per atom above the crystal, which counts as a tie, and its volume is about 4% smaller.", "No lower state came from starting with parallel or opposed spins. The first, coarse run had moments, which died in the relaxation."]}, "run_times": {"relaxation_and_ground_state": ["The learned potential PET-MAD, first guess at the structure, which DFT may not use (10 atoms): 12 s on 4 vCPUs (AMD EPYC).", "r²SCAN+rVV10 single point, 8 runs (10 atoms): from 9 s (175 k-points, light settings) to 37 s (175 k-points, spin-polarised, light settings) on 4 vCPUs, summing to 3.1 min.", "r²SCAN+rVV10 single point, 4 runs (spin-polarised, light settings): from 10 s to 38 s (both of those: 20 atoms, 64 k-points) on 16 vCPUs, summing to 92 s.", "r²SCAN+rVV10 relaxation (10 atoms, 144 k-points, spin-polarised, 6 steps): 1.9 min on 4 vCPUs (Intel Xeon Platinum 8259CL).", "r²SCAN+rVV10 relaxation (10 atoms, 144 k-points, spin-polarised, 6 steps): 17 s on 16 vCPUs (AMD EPYC).", "r²SCAN+rVV10 single point with band energies (10 atoms, 160 k-points, bands at 108 k-points): 13 s on 16 vCPUs (AMD EPYC).", "r²SCAN+rVV10 single point with density of states (10 atoms, 108 k-points, 864-point k-mesh for the density of states): 20 s on 16 vCPUs (AMD EPYC).", "r²SCAN+rVV10+SOC single point with density of states (10 atoms, 108 k-points, 864-point k-mesh for the density of states): 54 s on 16 vCPUs (AMD EPYC).", "Together these used 73 vCPU-minutes."]}}